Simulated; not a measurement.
{"formula": "NaYW2O8", "space_group": "I-4", "property": "electric field gradients and quadrupole couplings", "method": {"name": "r²SCAN", "program": "dft", "known_error": "In our tests on 74 crystals, 83 quadrupole couplings of various elements lay typically 10% from the measured ones, and within 25% four times in five, though small ones can be far off."}, "notes": ["The gradients are for atoms at rest. Vzz is the tensor's principal value of largest size. A coupling is the size of eQVzz/h, for the isotope's tabulated quadrupole moment Q (Stone, IAEA, INDC(NDS)-0833, 2021). A site's number counts its element's sites in the structure's order.", "Spin–orbit coupling is left out, which can move the gradients at and beside W. In our tests it moved some heavy elements' by next to nothing, and Bi's in Bi₂Se₃ by over half.", "We haven't compared a gradient at W1 and W2 with measurement, so the known error doesn't cover it.", "The remaining notes are on the crystal's structure and ground state.", "In a wide-gap oxide of Ti, V, Nb, Ta, Mo or W, the gap in r²SCAN is typically 0 to 15% below the measured edge of absorption, by our tests."], "structure": {"cell": {"a": 5.199, "c": 11.202}, "sites": [["Na", "2a", 0, 0, 0], ["Y", "2c", 0, 0.5, 0.25], ["W", "2b", 0, 0, 0.5], ["W", "2d", 0, 0.5, 0.75], ["O", "8g", 0.1493, 0.2423, 0.4101], ["O", "8g", 0.1647, 0.7427, 0.8335]], "relaxed_in": "r²SCAN", "starting_structure": "a calculated one from the Open Quantum Materials Database"}, "values": {"sites": {"Na": {"Vzz_1e21_V_per_m2": -0.33, "asymmetry": 0.0, "Vzz_axis": "along c", "isotope": "23Na", "quadrupole_coupling_size_MHz": 0.84, "highest_NQR_line_MHz": 0.42}, "Y": {"Vzz_1e21_V_per_m2": -3.57, "asymmetry": 0.0}, "W1": {"Vzz_1e21_V_per_m2": 4.7, "asymmetry": 0.0}, "W2": {"Vzz_1e21_V_per_m2": 28.2, "asymmetry": 0.0}, "O1": {"Vzz_1e21_V_per_m2": 2.83, "asymmetry": 0.24, "isotope": "17O", "quadrupole_coupling_size_MHz": 1.75, "highest_NQR_line_MHz": 0.519}, "O2": {"Vzz_1e21_V_per_m2": 2.69, "asymmetry": 0.44, "isotope": "17O", "quadrupole_coupling_size_MHz": 1.66, "highest_NQR_line_MHz": 0.482}}}, "ground_state": {"method": "r²SCAN", "program": "dft", "energy_above_hull_meV_per_atom": 0, "magnetic_order": "none"}, "run_times": {"this_property": ["r²SCAN single point with electric field gradients (12 atoms, 245 k-points): 21 s on 4 vCPUs (Intel Xeon)."]}}